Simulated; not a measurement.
{"material": "AuSn₄ with Bi on 5 of 16 Sn sites", "family": "alloyed compounds of solder joints and wire bonds", "design": {"compound": "AuSn4", "pad_additive": "none", "pad_percent": 10, "solder_additive": "Bi", "solder_percent": 30}, "formula": "Au4Sn11Bi5", "started_from": "a measured structure of the plain compound (Journal of the Less Common Metals, 1984; Crystallography Open Database 1510307)", "space_group_of_that_start": "Aea2", "method": "r²SCAN, at 0 K, with the cell and atoms relaxed and without spin–orbit coupling", "check_against_measurements": {"summary": "For plain compounds the change of volume passed its check against diffraction, where differences between two missed by 1.6 percentage points (root mean square, 106 crystals), or 2.1 for those of Fe and Co (19). So did an additive's effect on it in alloys without Fe or Co, missing by 0.8 in 10 series. The heat was compared with calorimetry on 52 crystals, and on 11 additions, whose effects it missed by 3.7 kJ for each mole of atoms, against a bar of 2.5, and the energy above rivals is unchecked.", "properties": {"change of volume": {"bar": "missed, with an error in an additive's effect of 1.01 percentage points in alloys with Fe or Co, the only ones that missed, against a bar of 1 and 1.7 for predicting no change", "least_change_taken_as_resolved": "2.2 percentage points"}, "heat of reaction": {"bar": "missed, with an error in a change of 11 kJ for each mole of atoms, against a bar of 8 and 27 for predicting no change", "least_change_taken_as_resolved": "11.1 kJ/mol of atoms"}}}, "warnings": "The compound is in the lowest of the ordered structures that were tried, which isn't always the one that is known, and it may form only when hot or under pressure. Most measured compounds of Cu, Ni, Fe and Co give out more heat than is calculated, so a positive heat needn't mean that one doesn't form. The rivals are the elements and a list of binary compounds, calculated in the same way, with no solid solutions or ternary compounds. Phonons aren't tested.", "volume_change_on_forming_from_the_solid_elements_percent": -1.48, "heat_of_formation_kJ_per_mole_of_atoms": -3.64, "energy_above_its_rivals_kJ_per_mole_of_atoms": 6.28, "rivals_lowest_mixture_by_shares_of_the_atoms": {"Sn": 0.15, "Bi": 0.25, "AuSn2": 0.6}, "largest_move_of_an_atom_on_relaxing_angstrom": 0.54, "largest_strain_of_the_cells_shape_percent": 13.1, "passes_the_test_of_stability": false, "test_of_stability": "On relaxing, no atom moves by over 0.6 Å and the cell's shape strains by at most 12%. The crystal also lies at most 5 kJ for each mole of atoms above its rivals, or, if the compound without additives already lies above its own rivals, at most 5 kJ more than that.", "volume_cubic_angstrom_per_atom": 27.468, "density_g_per_cm3": 9.487, "structure_before_relaxing": {"cell_angstrom": [[6.9276, 0.0, 0.0], [3.277, 8.945, 0.0], [3.277, -1.1943, 8.8649]], "symbols": ["Au", "Au", "Sn", "Bi", "Sn", "Sn", "Bi", "Sn", "Sn", "Bi", "Au", "Au", "Sn", "Bi", "Sn", "Sn", "Sn", "Sn", "Sn", "Bi"], "fractional_positions": [[0.0, 0.0, 0.0], [0.0, 0.5, -0.0], [0.2416, 0.1913, 0.0274], [0.2416, 0.6879, 0.8518], [0.2416, 0.5274, 0.1913], [0.2416, 0.3518, 0.6879], [0.7182, 0.48695, 0.31815], [0.7182, 0.65395, 0.82275], [0.7182, 0.31815, 0.98695], [0.7182, 0.82275, 0.15395], [0.0, 0.5, 0.5], [0.0, -0.0, 0.5], [0.2416, 0.6913, 0.5274], [0.2416, 0.1879, 0.3518], [0.2416, 0.0274, 0.6913], [0.2416, 0.8518, 0.1879], [0.7182, 0.98695, 0.81815], [0.7182, 0.15395, 0.32275], [0.7182, 0.81815, 0.48695], [0.7182, 0.32275, 0.65395]]}, "structure_after_relaxing": {"cell_angstrom": [[7.0982, 0.5659, -0.4708], [4.1316, 9.0944, -0.5219], [2.6693, -1.1505, 8.6916]], "symbols": ["Au", "Au", "Sn", "Bi", "Sn", "Sn", "Bi", "Sn", "Sn", "Bi", "Au", "Au", "Sn", "Bi", "Sn", "Sn", "Sn", "Sn", "Sn", "Bi"], "fractional_positions": [[0.02957, 0.02638, -0.01781], [-0.05036, 0.48436, 0.01504], [0.26778, 0.17403, 0.01809], [0.31043, 0.69467, 0.85395], [0.22468, 0.52607, 0.16926], [0.20599, 0.33966, 0.70964], [0.73346, 0.47431, 0.34433], [0.76318, 0.66868, 0.79249], [0.70504, 0.33789, 0.98416], [0.66429, 0.81281, 0.15998], [0.02889, 0.52679, 0.48547], [-0.06214, -0.01427, 0.52533], [0.25025, 0.67986, 0.53333], [0.30586, 0.19493, 0.34621], [0.22044, 0.0307, 0.66849], [0.21072, 0.83814, 0.21536], [0.74675, 0.97857, 0.84234], [0.76571, 0.15403, 0.28922], [0.69974, 0.83848, 0.488], [0.65812, 0.31432, 0.65753]]}, "additives_sites": "One ordered arrangement, the lowest that the learned potential PET-MAD found on relaxing candidates. It also gave the starting volume.", "unused_percentage": "Where the design's additive is \"none\", nothing is added, and the percentage beside it has no effect.", "run_times": ["search of arrangements with the learned potential PET-MAD (20 atoms): 144 s on 16 vCPUs (AMD EPYC).", "r²SCAN relaxation of the cell, 2 runs (20 atoms): 1,172 to 2,632 s each on 16 vCPUs (Intel Xeon).", "r²SCAN bands in the DFT code (20 atoms): 245 s on 16 vCPUs (Intel Xeon)."]}